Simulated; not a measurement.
{"formula": "BiSeI", "space_group": "Pnma", "property": "Seebeck coefficient against doping and temperature", "of": {"carriers": "holes"}, "method": {"name": "Boltzmann equation at a constant relaxation time, on r²SCAN's bands with spin–orbit coupling and without rVV10", "program": "The DFT code and BoltzTraP2 26.3.1", "known_error": "In our only tests with gaps over 1 eV in r²SCAN, on three oxides and TiCoSb, whose gaps reach 2.2 eV, it fell short of all 14 measured coefficients, typically by a third. Our checks add no k-points between the lines that a note describes, so a value can occasionally be off by several times what they show, above all where many bands cross near an edge, as in a supercell."}, "notes": ["Each mass is that of one parabolic band with as many holes and the same conductivity or Seebeck coefficient. Those are of the holes alone, and count the undoped crystal's own among them.", "The values without an axis are for grains of all orientations side by side.", "While one sign of carrier conducts, the coefficient depends on how the relaxation time changes with energy, and not on its length. The second set of values has scattering in proportion to the density of states, which in doped crystals missed measurements by more, nearly always falling short, and sometimes had the wrong sign.", "Doping only moves the Fermi level in the static crystal's bands, which is crude at 10²¹ per cm³. Phonon drag and polarons are left out, and whether the crystal can be so doped or so heated isn't calculated.", "The remaining notes are on the crystal's structure and ground state.", "Without spin–orbit coupling, the gap in r²SCAN+rVV10 of a compound of Pb, Bi or Po can be far wider than the real one, as it is in PbTe and Bi₂Te₃.", "With spin–orbit coupling a gap in r²SCAN+rVV10 is usually too narrow, so it needn't be nearer the real one than the gap without."], "caution": "Some of these results are doubtful; see the notes after them.", "structure": {"cell": {"a": 8.795, "b": 4.226, "c": 10.663}, "sites": [["Bi", "4c", 0.1256, 0.25, 0.1285], ["Se", "4c", 0.3313, 0.25, 0.4511], ["I", "4c", 0.0152, 0.25, 0.6735]], "relaxed_in": "r²SCAN+rVV10", "starting_structure": "a measured one from the Crystallography Open Database"}, "values": {"net_doping_per_cm3": [1e+18, 1e+19, 1e+20, 1e+21], "seebeck_coefficient_microvolt_per_K": {"300 K": [613, 415, 222, 70], "600 K": [703, 505, 309, 132], "900 K": [376, 552, 362, 176]}, "seebeck_coefficient_with_scattering_by_density_of_states_microvolt_per_K": {"300 K": [556, 359, 172, 25], "600 K": [647, 449, 254, 81], "900 K": [-3, 487, 307, 123]}, "seebeck_coefficient_by_axis_microvolt_per_K": {"a": {"300 K": [624, 426, 226, 51], "600 K": [691, 493, 295, 112], "900 K": [553, 543, 348, 163]}, "b": {"300 K": [617, 419, 227, 83], "600 K": [716, 518, 322, 148], "900 K": [243, 561, 374, 186]}, "c": {"300 K": [600, 402, 213, 68], "600 K": [693, 495, 299, 122], "900 K": [508, 546, 353, 168]}}, "conductivity_over_relaxation_time_1e18_per_ohm_m_s": {"300 K": [0.024, 0.24, 2.3, 15], "600 K": [0.017, 0.17, 1.6, 13], "900 K": [0.02, 0.13, 1.3, 11]}, "conductivity_over_relaxation_time_by_axis_1e18_per_ohm_m_s": {"a": {"300 K": [0.018, 0.18, 1.7, 11], "600 K": [0.012, 0.12, 1.2, 8.6], "900 K": [0.012, 0.088, 0.86, 7.1]}, "b": {"300 K": [0.03, 0.3, 2.8, 20], "600 K": [0.022, 0.22, 2.2, 18], "900 K": [0.031, 0.18, 1.8, 16]}, "c": {"300 K": [0.025, 0.25, 2.3, 14], "600 K": [0.016, 0.16, 1.5, 12], "900 K": [0.016, 0.12, 1.2, 9.8]}}, "undoped_seebeck_coefficient_microvolt_per_K": {"600 K": -310, "900 K": -249}, "undoped_seebeck_coefficient_with_scattering_by_density_of_states_microvolt_per_K": {"600 K": -655, "900 K": -515}, "undoped_seebeck_coefficient_by_axis_microvolt_per_K": {"a": {"600 K": 154, "900 K": null}, "b": {"600 K": -535, "900 K": -384}, "c": {"600 K": null, "900 K": -39}}, "undoped_conductivity_over_relaxation_time_1e18_per_ohm_m_s": {"600 K": 0.00033, "900 K": 0.018}, "undoped_conductivity_over_relaxation_time_by_axis_1e18_per_ohm_m_s": {"a": {"600 K": 0.00015, "900 K": 0.0074}, "b": {"600 K": 0.00063, "900 K": 0.035}, "c": {"600 K": 0.00022, "900 K": 0.012}}, "undoped_carriers_of_each_sign_per_cm3": {"600 K": 6800000000000000.0, "900 K": 4.3e+17}, "fermi_level_below_the_valence_band_top_eV": {"300 K": [-0.12, -0.06, 0.0, 0.11], "600 K": [-0.31, -0.19, -0.07, 0.08], "900 K": [-0.51, -0.34, -0.16, 0.04]}, "conductivity_mass_in_electron_masses": {"300 K": [1.2, 1.2, 1.2, 1.9], "600 K": [1.7, 1.7, 1.7, 2.2], "900 K": [2.2, 2.2, 2.2, 2.5]}, "seebeck_mass_in_electron_masses": {"300 K": [2.5, 2.5, 2.5, 2.4], "600 K": [2.5, 2.5, 2.5, 2.6], "900 K": [2.6, 2.6, 2.6, 2.6]}, "highest_power_factor_over_relaxation_time_1e10_W_per_m_K2_s": {"300 K": 12, "600 K": 24, "900 K": 34}, "doping_at_that_power_factor_per_cm3": {"300 K": 2e+20, "600 K": 6e+20, "900 K": 1e+21}, "seebeck_coefficient_at_that_power_factor_microvolt_per_K": {"300 K": 168, "600 K": 169, "900 K": 176}, "gap_of_these_bands_eV": 1.11}, "ground_state": {"method": "r²SCAN+rVV10", "program": "dft", "energy_above_hull_meV_per_atom": 0, "magnetic_order": "none"}, "notes_on_the_results": {"notes": ["The undoped crystal's own electrons and holes change the coefficient by 10 μV/K or more up to 10¹⁸ per cm³ at 900 K, and the second set's often at heavier doping and lower temperature too. Those values hang on the gap, and on giving electrons and holes the same relaxation time. r²SCAN usually makes a gap too narrow. HSE06 gives these bands a gap of 1.39 eV.", "The bands have a gap of 1.11 eV, against a gap of 1.84 eV without spin–orbit coupling.", "Within 0.3 eV of their top, the valence bands have maxima at a point near k = (0.02, 0, 0.44) (2 valleys), at a point near k = (0, 0.21, 0) (2 valleys, 0.10 eV lower) and at the zone-boundary point k = (0.5, 0, 0.5) (one valley, shared by 2 bands, 0.19 eV lower). Here k is in the reciprocal axes of the conventional cell. Valleys with a barrier of under 15 meV between them count as one. Where two bands cross, the interpolation can make the crossing look like a valley.", "The sums count the calculated bands' states within 1.2 eV of the band edges, with BoltzTraP2's limit on the Fermi function's argument (fd._FD_XMAX) set to 60. For the second set, our script finds the mean squared velocity at each energy in bins of 0.005 meV, on up to eight randomly shifted k-meshes.", "BoltzTraP2 interpolated the bands from 623 k-points that symmetry leaves distinct, and misses further points near the edges by about 1 meV. The crystal's lattice planes lie up to 10.7 Å apart, so each k-point near a band edge was put on a line of 12 across the zone, at right angles to those planes. As a check, the sums were repeated with lines of half as many, and with a Fourier series that is smoother from one line to the next, each time with other random shifts. That changes the given tables of Seebeck coefficients and conductivities by 5% or less, with a coefficient's size taken as at least 86 μV/K and at most 500. Any that it changes by over 5%, or doesn't give, is null, as is an axis's coefficient wherever its conductivity is. So is any mass or power factor that rests on one, or itself changes by over 10%, or whose best doping isn't settled.", "The undoped values hang on the gap, and the coefficient above all on the assumption that electrons and holes have the same relaxation time. At 600 K they hold only for a perfect crystal, since a real one's defects can outnumber so few carriers. At 300 K so few carriers cross the gap that they aren't given.", "The highest power factor is sought among the dopings of 10¹⁷ to 10²¹ per cm³ that give the coefficient the carriers' own sign, and leave the Fermi level within 0.5 eV of the gap. At 900 K it is still rising at one of those limits."]}, "run_times": {"this_property": ["r²SCAN single point, 2 runs (12 atoms): 11 s (36 k-points) and 19 s (108 k-points) on 4 vCPUs (AMD EPYC).", "r²SCAN single point with band energies (12 atoms, 36 k-points, bands at 67 k-points): 10 s on 16 vCPUs (Intel Xeon).", "r²SCAN single point with band energies, 4 runs (12 atoms, 36 k-points): from 21 s (bands at 10 k-points) to 37 s (bands at 24 k-points) on 4 vCPUs (AMD EPYC), summing to 2.0 min.", "r²SCAN+SOC single point with band energies, 4 runs (12 atoms, 36 k-points): from 19 s (bands at 24 k-points) to 2.0 min (bands at 113 k-points) on 16 vCPUs, summing to 4.0 min.", "r²SCAN+SOC single point with band energies, 2 runs (12 atoms, 36 k-points): 2.5 min (bands at 183 k-points) and 4.7 min (bands at 182 k-points) on 16 vCPUs (Intel Xeon).", "BoltzTraP2, band interpolation and Boltzmann transport, 3 runs (12 atoms, 16 bands): from 13 s to 19 s (both of those: 623 irreducible k-points) on 4 vCPUs (AMD EPYC), summing to 49 s.", "BoltzTraP2, band interpolation and search for valleys (12 atoms, 16 bands, 264 irreducible k-points): 8 s on 4 vCPUs (AMD EPYC).", "Together these used 3.2 vCPU-hours."]}}